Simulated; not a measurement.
{"formula": "PtTe2", "space_group": "P-3m1", "property": "dilute substitutional solute", "of": {"solute": "Co"}, "method": {"name": "r²SCAN+rVV10 supercell, relaxed in a fixed cell and corrected for its strain", "program": "dft", "known_error": "In pure non-magnetic metals, plain r²SCAN missed 22 measured heats of solution by 0.13 eV on average and up to 0.5, 32 changes of volume by 0.6 Å³ and up to 3.8, with transition metals' the worst, and 18 bindings with a vacancy by 0.07 eV and up to 0.2, and all three heats at saturation were 0.3 to 0.7 eV too high; no compound was checked."}, "notes": ["One atom of Co took the place of one of Pt or Te in a supercell of 54 atoms that repeats every 12.1 Å, and the atoms were relaxed in the fixed cell. Each of two unlike sites was calculated.", "The values leave out spin–orbit coupling."], "values": {"replaces": "Pt", "heat_of_solution_from_its_element_eV": -0.66, "chemical_potential_of_the_replaced_atom_for_that_heat_from_its_element_eV": -1.28, "heat_of_solution_at_saturation_eV": 0.0, "change_of_volume_Å3_per_solute_atom": -4.3}, "structure": {"cell": {"a": 4.041, "c": 5.301}, "sites": [["Pt", "1a", 0, 0, 0], ["Te", "2d", "1/3", "2/3", 0.2569]], "relaxed_in": "r²SCAN+rVV10", "starting_structure": "a measured one from the Crystallography Open Database"}, "ground_state": {"method": "r²SCAN+rVV10", "program": "dft", "energy_above_hull_meV_per_atom": 0, "magnetic_order": "none"}, "notes_on_the_results": {"notes": ["Its heat of solution on Pt is −0.66 eV, counted from ferromagnetic fcc Co (space group Fm-3m, lower in r²SCAN+rVV10 than its usual form), so dissolving it gives off heat. That is for the growth of the host that favours the solute most, with a chemical potential, counted from the element at 0 K, of −1.28 eV for Pt, in equilibrium with elemental Te. The heat would be 1.63 eV on Te, in the growth that favours each. So those differences needn't be site preferences. The Co prefers the site of Pt to that of Te by 2.77 eV where the host is grown poorest in Pt, and the site of Pt to that of Te by 1.32 eV where it is poorest in Te. At saturation the heat on Pt is 0.00 eV, with chemical potentials, counted from the elements at 0 K, of −0.66 eV for Co and −1.28 eV for Pt, in equilibrium with solid CoPt₂Te₆ (structure by analogy). That heat depends on how stable solid CoPt₂Te₆ really is, for which only a predicted structure was used. With little or no cost even then, it may dissolve far beyond the dilute limit, or form a compound that isn't listed. r²SCAN puts the magnetic metal Co too low in energy beside many of its compounds, so a heat that is counted from it may be some tenths of an eV too high, above all where the solute loses its moment.", "With the Co on Pt, relaxing moves the nearest atoms: 6 Te by 0.12 Å inwards. The Co stays on the site, and as nearest neighbours has 6 Te at 2.58 Å. By the cell's stress and the host's bulk modulus, each atom of Co would shrink the crystal by 4.3 Å³, or 17% of a mean atom's volume. The Co has next to no moment.", "On Te the Co would change the volume by −7.0 Å³, has a moment of 2.35 μB, and has 3 Pt at 2.59 Å.", "No site between the atoms was calculated. Each cell was relaxed again after the Co had been pushed 0.3 Å off its place, so that no symmetry could hold it. That gained no more than 0.02 eV. A lower form may still have been missed. Zero-point motion and the entropy of vibrations are left out."]}, "run_times": {"this_property": ["Choice of a supercell: 4 s on 16 vCPUs (AMD EPYC).", "r²SCAN+rVV10 single point, 3 runs (3 atoms, 2,250 k-points): 11 to 14 s each on 4 vCPUs (AMD EPYC), summing to 38 s.", "r²SCAN+rVV10 single point, 4 runs (54 atoms): from 48 s (16 k-points, spin-polarised) to 7.5 min (5×5×5 k-mesh, spin-polarised) on 16 vCPUs, summing to 10 min.", "r²SCAN+rVV10 relaxation in a fixed cell, 9 runs (54 atoms, 16 k-points): from 29 s (4 steps) to 6.7 min (spin-polarised, 6 steps) on 16 vCPUs (AMD EPYC), summing to 17 min.", "Together these used 7.3 vCPU-hours.", "Its runs, timed or not, include those on the perfect crystal, but not any shared ones behind its elements' energies and its competing phases."]}}